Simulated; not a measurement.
{"formula": "CrN", "space_group": "Fm-3m", "property": "a calculation that gave no result", "of": {"calculation": "a search for hops in a learned potential", "settings": {"ion": "Cr", "by": "interstitial"}}, "method": {"name": "a search for hops in a learned potential, for the crystal as relaxed in r²SCAN", "program": "UPET 0.3.1, and the DFT code"}, "notes": ["The remaining notes are on the crystal's structure and ground state.", "r²SCAN can choose the wrong magnetic order, or give one to a crystal that really has none."], "caution": "The crystal's structure or ground state is in some doubt; see the notes after the results.", "structure": {"cell": {"a": 4.142}, "sites": [["Cr", "4a", 0, 0, 0], ["N", "4b", 0.5, 0.5, 0.5]], "relaxed_in": "r²SCAN", "starting_structure": "a measured one from the Crystallography Open Database"}, "ground_state": {"method": "r²SCAN", "program": "dft", "energy_above_hull_meV_per_atom": 0, "magnetic_order": "antiferromagnetic"}, "notes_on_the_results": {"notes": ["No barrier is given for interstitial Cr, since the search in the learned potential failed to reach the saddle of a hop that may decide the barrier. So DFT had no sound path to calculate. The search ran in the learned potential PET-OMat, in a supercell of 64 atoms that repeats every 8.3 Å, with the crystal's lattice held. The interstitial and its saddles were then relaxed again in a cell of 256 atoms (14.3 Å), whose energies are given. The potential has no notion of charge. The interstitial is at (0.16, 0.34, 0.34), with 3 N at 1.83 Å and 1 Cr at 1.99 Å. Energies are counted from the interstitial's lowest form. The lowest hop is one in which 2 atoms move together, by 2.10 and 2.09 Å, with its saddle at 0.54 eV. Of 15 candidate hops, 2 were followed to a saddle, and 1 of those proved to be several hops in a row. As the potential relaxes them, without DFT, the hops that it followed to a saddle cross the crystal in all three directions at 0.54 eV, which is at best an upper limit. That figure doesn't count as a value. Halfway along, and roughly relaxed by the potential in the smaller cell, one hop whose saddle wasn't reached lies at 0.39 eV. The search broke down there, so that is no result. Its band had its highest image at 8.95 eV when given up, which is no result either. Every barrier, place, length and energy here, but the perfect crystal's, comes from structures that the learned potential relaxed and DFT didn't. Fixed settings of the search for hops, unless a run says otherwise: BFGS relaxes the defect's forms to 0.015 eV/Å or for 150 steps, whichever comes first. A band starts with 5 to 9 images between its ends, and has springs of 1 eV/Å² and the improved tangent. FIRE moves it to 0.3 eV/Å or for 25 steps, and then, with its top image climbing and looser limits for the others, to 0.04 eV/Å or for 80 steps. A band that passes a resting place is split there. A top image that hasn't settled is then moved on its own, by BFGS. A hop is given up if its ends relax to other places, if over 0.12 eV/Å is left on its top image, or if an atom jumps over 2.2 Å between images. In a larger cell BFGS relaxes each form and saddle to 0.01 eV/Å or for 110 steps, with a saddle kept from moving along its band. Any band still running 120 minutes into the search is stopped, and so is any relaxation at 180 minutes. Within one search, any second potential only recalculates the energies, with no atom moved, and its figures aren't given here.", "The remaining notes are on the crystal's structure and ground state.", "In its magnetic order, a distortion strains the crystal by up to 1.7% and shifts atoms by up to 0.08 Å, which is averaged out in the structure that is given.", "Calculated moments can open a gap as narrow as this crystal's in one that is really a metal, as r²SCAN's do in TaSe₂, though a real gap may also be wider."]}, "run_times": {"this_calculation": ["The learned potential PET-OMat, relaxations and nudged elastic bands for an interstitial's hops (65 atoms, at least 2 paths, minima and saddles relaxed again with 257 atoms): 10 min on 16 vCPUs (Intel Xeon)."]}}